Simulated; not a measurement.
{"material": "amorphous Al₂Mg₂O₅ on 4H-SiC", "family": "amorphous insulators on GaN and silicon carbide", "design": {"channel": "4H-SiC", "host": "Al", "guest": "Mg", "share": 0.5, "nitrogen": 0}, "what": "one cell of amorphous Al₂Mg₂O₅", "formula": "Al28Mg28O70", "method": "Quenched from the melt with the learned potential PET-MAD, which also gave the vibrations, and relaxed with its cell in r²SCAN (our DFT code). The gap with vibrations is from one snapshot, so its difference from the gap at rest is noisy. A gap is at Γ. It passes over one filled level for every 20 anions, and up to as many empty ones that are spread over fewer than ten atoms. The optical permittivity is from r²SCAN in VASP.", "check_against_measurements": {"summary": "Barriers for holes were compared with 18 photoemission values from three groups, mostly of simple oxides on GaN. A change of insulator within one group's values was 0.63 eV off, against 1.03 eV for predicting no change, but among the metal oxides alone it was hardly better than predicting no change. Barriers for electrons failed the same check (1.6 eV off, no better than no change), and oxynitrides, the interface's own dipole and the other properties are unchecked.", "properties": {"barrier for holes": {"bar": "missed, with an error in a change of 0.63 eV, where 0.5 was allowed and predicting no change gives 1.03", "least_change_taken_as_resolved": "0.65 eV"}}, "failed": {"barrier for electrons": "an error in a change of 1.63 eV, against a bar of 0.50 and 1.60 for predicting no change"}}, "known_limit": "Against 12 measured cases on GaN and SiC, ten of this method's conduction edges were within about 0.8 eV, as often high as low. MgO's was about 3 eV too low, and that of an oxide of Al and Ti 1.5 eV too high. So a change in the barrier for electrons between insulators was no better than predicting none.", "caveats": ["By our own rule, a cell is partly crystallised if its cations' strongest Bragg peak is over half a perfect crystal's. Glassy ones have 0.15 to 0.4 of it, and some lie between.", "The hybrid's gaps of these glasses can miss those of real films by about 2 eV either way. Silica's is 9.9 eV against a measured 8.9 (Afanas'ev and Stesmans, 2000), and MgO's barriers on GaN are 2.3 eV for holes and 0.1 for electrons, against a measured 1.2 and 2.8 (Supardan and colleagues, 2019)."], "quench_ps": 14.7, "partly_crystallised": false, "density_g_cm3": 2.804, "optical_permittivity_zz": 2.65, "gap_ev": {"r2scan": 3.911, "hse06": 4.979, "dielectric_dependent_pbe0": 6.955, "dielectric_dependent_pbe0_with_vibrations": 6.565}, "cations": {"Al": {"anions_around": 4.107, "median_bond_angstrom": 1.77}, "Mg": {"anions_around": 4.643, "median_bond_angstrom": 2.029}}, "largest_force_left_ev_angstrom": 0.03, "structure_from_learned_potential": {"lattice_angstrom": [[11.466, 0.0, 0.0], [0.0, 11.466, 0.0], [0.0, 0.0, 11.466]], "sites_fractional": [["O", 0.3657, 0.0358, 0.9781], ["Mg", 0.3075, 0.4887, 0.851], ["O", 0.4696, 0.4716, 0.9101], ["Al", 0.8677, 0.0816, 0.7422], ["O", 0.7685, 0.1913, 0.7019], ["O", 0.9174, 0.6797, 0.8644], ["O", 0.1411, 0.6561, 0.4823], ["O", 0.6153, 0.5985, 0.5273], ["Al", 0.8922, 0.9456, 0.5671], ["Al", 0.7301, 0.0184, 0.3371], ["O", 0.8079, 0.2693, 0.067], ["O", 0.5691, 0.6328, 0.7662], ["O", 0.8699, 0.514, 0.1015], ["O", 0.5296, 0.8991, 0.0833], ["Mg", 0.8602, 0.2182, 0.2281], ["O", 0.0776, 0.2884, 0.0222], ["Al", 0.7121, 0.5086, 0.1129], ["O", 0.3957, 0.5143, 0.3915], ["Al", 0.8544, 0.93, 0.1082], ["Al", 0.8354, 0.1325, 0.0063], ["Al", 0.2141, 0.0007, 0.962], ["Mg", 0.5889, 0.9855, 0.5281], ["Mg", 0.491, 0.6489, 0.4331], ["Mg", 0.4198, 0.7537, 0.1389], ["Al", 0.5419, 0.6075, 0.9159], ["Al", 0.2268, 0.3272, 0.0492], ["O", 0.433, 0.7101, 0.9632], ["Al", 0.3178, 0.1005, 0.4858], ["Mg", 0.9688, 0.646, 0.5318], ["Al", 0.7061, 0.7166, 0.5486], ["O", 0.7368, 0.8042, 0.0991], ["O", 0.6052, 0.4005, 0.1023], ["O", 0.825, 0.9257, 0.2618], ["O", 0.1606, 0.0819, 0.841], ["Al", 0.353, 0.8539, 0.5983], ["O", 0.6754, 0.5973, 0.9937], ["O", 0.5357, 0.2171, 0.9912], ["O", 0.2432, 0.6463, 0.8132], ["O", 0.616, 0.8318, 0.6093], ["Al", 0.4149, 0.1681, 0.9154], ["Mg", 0.1919, 0.6328, 0.6515], ["O", 0.2126, 0.1148, 0.5918], ["O", 0.0389, 0.5358, 0.6516], ["O", 0.9225, 0.0782, 0.1215], ["Al", 0.8231, 0.406, 0.5136], ["Al", 0.3711, 0.2194, 0.2897], ["Mg", 0.2655, 0.6268, 0.369], ["Mg", 0.8364, 0.6952, 0.0137], ["O", 0.95, 0.8406, 0.0349], ["Mg", 0.9027, 0.5471, 0.7541], ["O", 0.1148, 0.8886, 0.3209], ["O", 0.745, 0.0097, 0.0096], ["O", 0.3473, 0.9062, 0.2115], ["Mg", 0.9257, 0.379, 0.0117], ["O", 0.6566, 0.8308, 0.8575], ["Mg", 0.5953, 0.2287, 0.1696], ["O", 0.2517, 0.2993, 0.2108], ["O", 0.5985, 0.9444, 0.3578], ["Mg", 0.2602, 0.2006, 0.7416], ["Mg", 0.6068, 0.4955, 0.6606], ["O", 0.0762, 0.634, 0.0701], ["Mg", 0.068, 0.1598, 0.1404], ["Al", 0.9889, 0.5772, 0.1808], ["Mg", 0.767, 0.1888, 0.5227], ["O", 0.2507, 0.4729, 0.0201], ["O", 0.8261, 0.689, 0.6398], ["O", 0.5127, 0.7289, 0.2824], ["O", 0.1111, 0.2897, 0.7047], ["Al", 0.6526, 0.8864, 0.9995], ["O", 0.4077, 0.9774, 0.5191], ["O", 0.4112, 0.825, 0.7423], ["O", 0.3817, 0.2363, 0.4521], ["O", 0.5942, 0.1536, 0.539], ["O", 0.2033, 0.8575, 0.6287], ["O", 0.7485, 0.7449, 0.4037], ["Mg", 0.8151, 0.7869, 0.7793], ["O", 0.9133, 0.1333, 0.8755], ["O", 0.6448, 0.3473, 0.8209], ["O", 0.5102, 0.3094, 0.3058], ["Al", 0.203, 0.5694, 0.1239], ["Al", 0.5545, 0.2845, 0.4605], ["O", 0.8304, 0.9375, 0.7102], ["O", 0.1732, 0.0344, 0.1087], ["Al", 0.5671, 0.3616, 0.9539], ["O", 0.7018, 0.3377, 0.4515], ["O", 0.8744, 0.5288, 0.4422], ["O", 0.9164, 0.6738, 0.2679], ["O", 0.7815, 0.4446, 0.6605], ["Mg", 0.5624, 0.2339, 0.6943], ["Al", 0.4275, 0.0029, 0.1172], ["Al", 0.7948, 0.612, 0.3446], ["O", 0.2653, 0.0897, 0.3389], ["Mg", 0.1355, 0.9984, 0.6925], ["Al", 0.2126, 0.9733, 0.2461], ["Al", 0.1277, 0.4155, 0.6173], ["Al", 0.1273, 0.3541, 0.3122], ["O", 0.9091, 0.3814, 0.8451], ["O", 0.5114, 0.3678, 0.5909], ["O", 0.6856, 0.5503, 0.2575], ["Mg", 0.9503, 0.832, 0.3256], ["Al", 0.3239, 0.763, 0.8645], ["O", 0.3651, 0.7584, 0.4767], ["O", 0.4265, 0.1653, 0.7645], ["Al", 0.5621, 0.7844, 0.7457], ["O", 0.2965, 0.2681, 0.9261], ["O", 0.9673, 0.8336, 0.5004], ["Mg", 0.0622, 0.7511, 0.9471], ["Mg", 0.0591, 0.2046, 0.5545], ["O", 0.1529, 0.3604, 0.4676], ["Al", 0.7872, 0.3323, 0.767], ["Mg", 0.0489, 0.2382, 0.8555], ["O", 0.2115, 0.8511, 0.926], ["O", 0.9831, 0.0621, 0.6305], ["Mg", 0.6628, 0.8057, 0.2598], ["Mg", 0.3564, 0.4048, 0.5201], ["O", 0.7892, 0.0216, 0.4819], ["O", 0.2947, 0.6541, 0.2015], ["Mg", 0.4416, 0.8732, 0.3568], ["Mg", 0.1371, 0.8238, 0.4754], ["Mg", 0.5226, 0.4735, 0.2707], ["O", 0.2688, 0.466, 0.6582], ["O", 0.7163, 0.1543, 0.2759], ["O", 0.1091, 0.4934, 0.2391], ["O", 0.4499, 0.1297, 0.1929], ["O", 0.0176, 0.2585, 0.2704], ["O", 0.9142, 0.284, 0.5226]]}, "structure_after_r2scan": {"lattice_angstrom": [[11.756, 0.179, -0.217], [0.179, 11.756, -0.029], [-0.217, -0.029, 10.959]], "sites_fractional": [["O", 0.367, 0.0339, 0.9702], ["Mg", 0.3103, 0.4838, 0.8539], ["O", 0.4724, 0.4679, 0.9099], ["Al", 0.8773, 0.0856, 0.735], ["O", 0.7875, 0.2001, 0.6898], ["O", 0.9108, 0.6927, 0.8733], ["O", 0.1425, 0.6599, 0.4886], ["O", 0.6162, 0.5878, 0.5118], ["Al", 0.8949, 0.9441, 0.558], ["Al", 0.7251, 0.0152, 0.3374], ["O", 0.834, 0.2666, 0.0884], ["O", 0.5657, 0.6306, 0.7646], ["O", 0.8675, 0.515, 0.1021], ["O", 0.5532, 0.917, 0.0878], ["Mg", 0.8722, 0.2199, 0.2673], ["O", 0.08, 0.2858, 0.0271], ["Al", 0.7129, 0.4925, 0.1144], ["O", 0.396, 0.5273, 0.4206], ["Al", 0.8571, 0.9316, 0.1127], ["Al", 0.8451, 0.1339, 0.0173], ["Al", 0.2186, 0.9999, 0.9542], ["Mg", 0.5921, 0.9868, 0.5329], ["Mg", 0.4827, 0.6657, 0.4423], ["Mg", 0.404, 0.7425, 0.1479], ["Al", 0.5354, 0.6022, 0.9189], ["Al", 0.2244, 0.3238, 0.0485], ["O", 0.4355, 0.7091, 0.9709], ["Al", 0.3188, 0.103, 0.488], ["Mg", 0.9704, 0.6488, 0.5197], ["Al", 0.7021, 0.7069, 0.5387], ["O", 0.7489, 0.8073, 0.0848], ["O", 0.6299, 0.3767, 0.093], ["O", 0.8193, 0.9236, 0.2671], ["O", 0.1587, 0.0861, 0.8348], ["Al", 0.3483, 0.8648, 0.6006], ["O", 0.6685, 0.5889, 0.9986], ["O", 0.5317, 0.2144, 0.9724], ["O", 0.2603, 0.643, 0.8109], ["O", 0.6052, 0.8168, 0.5958], ["Al", 0.4064, 0.1659, 0.9079], ["Mg", 0.1879, 0.6178, 0.6572], ["O", 0.2031, 0.1265, 0.5765], ["O", 0.0369, 0.5368, 0.654], ["O", 0.9265, 0.0711, 0.1378], ["Al", 0.8098, 0.4056, 0.4994], ["Al", 0.3735, 0.2194, 0.2867], ["Mg", 0.2688, 0.6354, 0.3801], ["Mg", 0.8146, 0.6743, 0.0098], ["O", 0.9745, 0.8432, 0.0953], ["Mg", 0.8991, 0.5531, 0.7517], ["O", 0.1315, 0.8922, 0.3195], ["O", 0.7585, 0.0122, 0.0024], ["O", 0.3542, 0.9076, 0.1988], ["Mg", 0.9317, 0.3757, 0.0222], ["O", 0.6569, 0.8377, 0.8445], ["Mg", 0.5945, 0.2319, 0.1813], ["O", 0.2548, 0.3, 0.2128], ["O", 0.5938, 0.9519, 0.3535], ["Mg", 0.2466, 0.2104, 0.7336], ["Mg", 0.6068, 0.4898, 0.6581], ["O", 0.0729, 0.6254, 0.0653], ["Mg", 0.0659, 0.153, 0.1415], ["Al", 0.9895, 0.5742, 0.1792], ["Mg", 0.752, 0.1887, 0.5057], ["O", 0.2474, 0.4655, 0.0185], ["O", 0.8225, 0.6871, 0.6362], ["O", 0.5105, 0.739, 0.2867], ["O", 0.0876, 0.2863, 0.6944], ["Al", 0.6621, 0.8976, 0.9905], ["O", 0.4107, 0.9826, 0.527], ["O", 0.4117, 0.8239, 0.7457], ["O", 0.3791, 0.2357, 0.4563], ["O", 0.5909, 0.1556, 0.5467], ["O", 0.205, 0.8778, 0.6294], ["O", 0.7405, 0.7399, 0.3922], ["Mg", 0.8134, 0.795, 0.7728], ["O", 0.9184, 0.1345, 0.8798], ["O", 0.6487, 0.3453, 0.8133], ["O", 0.5015, 0.3152, 0.3094], ["Al", 0.1982, 0.5608, 0.124], ["Al", 0.5368, 0.2788, 0.4685], ["O", 0.8514, 0.9399, 0.7139], ["O", 0.1749, 0.0371, 0.1013], ["Al", 0.5693, 0.3543, 0.9474], ["O", 0.6752, 0.3525, 0.4524], ["O", 0.8704, 0.5256, 0.4407], ["O", 0.9283, 0.6699, 0.2772], ["O", 0.783, 0.4441, 0.6545], ["Mg", 0.5498, 0.2357, 0.7039], ["Al", 0.4377, 0.004, 0.1146], ["Al", 0.8011, 0.616, 0.3355], ["O", 0.28, 0.0871, 0.3312], ["Mg", 0.1312, 0.0151, 0.6768], ["Al", 0.2221, 0.9738, 0.2404], ["Al", 0.1183, 0.4122, 0.6218], ["Al", 0.1344, 0.3483, 0.3097], ["O", 0.9058, 0.3864, 0.8502], ["O", 0.5024, 0.369, 0.5982], ["O", 0.6932, 0.5403, 0.261], ["Mg", 0.9742, 0.8339, 0.2873], ["Al", 0.3245, 0.763, 0.8658], ["O", 0.3565, 0.7721, 0.4736], ["O", 0.4104, 0.1675, 0.7496], ["Al", 0.5579, 0.7784, 0.7414], ["O", 0.2904, 0.2645, 0.9221], ["O", 0.9687, 0.8337, 0.4887], ["Mg", 0.0529, 0.7629, 0.9704], ["Mg", 0.0461, 0.2094, 0.5197], ["O", 0.1517, 0.3678, 0.4692], ["Al", 0.7902, 0.3342, 0.7644], ["Mg", 0.045, 0.2361, 0.8555], ["O", 0.2126, 0.8503, 0.9273], ["O", 0.9791, 0.0669, 0.6102], ["Mg", 0.6529, 0.8143, 0.2475], ["Mg", 0.3474, 0.4065, 0.5288], ["O", 0.7742, 0.0161, 0.4929], ["O", 0.2818, 0.6512, 0.2049], ["Mg", 0.4427, 0.8826, 0.3589], ["Mg", 0.1363, 0.8249, 0.4785], ["Mg", 0.5702, 0.4713, 0.36], ["O", 0.2575, 0.4475, 0.6757], ["O", 0.7212, 0.1573, 0.2946], ["O", 0.104, 0.4801, 0.2313], ["O", 0.4553, 0.1333, 0.1885], ["O", 0.0402, 0.2377, 0.2918], ["O", 0.8893, 0.2779, 0.468]]}, "run_times": ["r²SCAN and HSE06 on the channel's crystal in our DFT code (8 atoms): 8 s on 16 vCPUs (Intel Xeon).", "melt, quench and vibrations of the glass with PET-MAD, 6 runs (126 atoms): 1,269 to 2,663 s each on 4 vCPUs (AMD EPYC, Intel Xeon).", "r²SCAN relaxation of the glass in our DFT code, 6 runs (126 atoms): 90 to 244 s each on 16 vCPUs (AMD EPYC, Intel Xeon).", "levels of the glass in our DFT code, once with HSE06 and twice with dielectric-dependent PBE0, 6 runs (126 atoms): 185 to 324 s each on 16 vCPUs (AMD EPYC).", "melt and quench of the insulator on the channel with PET-MAD, 10 runs (297 atoms): 968 to 2,097 s each on 16 vCPUs (AMD EPYC, Intel Xeon).", "r²SCAN relaxation of the stack in our DFT code, 10 runs (393 atoms): 152 to 564 s each on 16 vCPUs (AMD EPYC, Intel Xeon)."]}